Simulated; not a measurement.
{"formula": "Li3Ba2TaN4", "space_group": "C2/c", "property": "Bader charges", "method": {"name": "r²SCAN, with Bader's analysis of the density", "program": "our DFT code", "known_error": "In our tests on over 100 crystals, our DFT code's and VASP's mean charges of an element differed by 0.01 e in the median, and by about 0.3 e at most, in perchlorates, where our DFT code's match a calculation with all the electrons."}, "notes": ["Sites are numbered by element in the order of the structure's list, and are given only where an element's atoms differ by 0.05 e or more.", "A Bader charge is not an oxidation state: in a salt it's usually smaller, and in an alloy it also counts how the atoms share the space.", "Our own script averages the atoms' charges, and gives any maximum of the density on a bond between two like atoms of a non-metal or metalloid to those atoms.", "The values leave out spin–orbit coupling.", "The remaining notes are on the crystal's structure and ground state.", "The gap in r²SCAN is typically 20 to 30% too narrow, by our tests."], "structure": {"cell": {"a": 11.253, "b": 5.655, "c": 11.063, "beta": 118.79}, "sites": [["Li", "4e", 0, 0.1142, 0.25], ["Li", "8f", 0.1788, 0.2103, 0.5451], ["Ba", "8f", 0.1514, 0.2794, 0.1107], ["Ta", "4e", 0, 0.6345, 0.25], ["N", "8f", 0.078, 0.1631, 0.6629], ["N", "8f", 0.1373, 0.4276, 0.387]], "relaxed_in": "r²SCAN", "starting_structure": "a calculated one from the Materials Project"}, "values": {"mean_charges_e": {"Li": 0.87, "Ba": 1.35, "Ta": 2.27, "N": -1.89}, "charges_of_unlike_sites_e": {"N1": -1.87, "N2": -1.92}, "mean_basin_volumes_Å3": {"Li": 3.4, "Ba": 25.3, "Ta": 12.1, "N": 20.3}}, "ground_state": {"method": "r²SCAN", "program": "our DFT code", "energy_above_hull_meV_per_atom": 0, "magnetic_order": "none"}, "run_times": {"this_property": ["Our DFT code, r²SCAN single point with Bader charges (20 atoms, 128 k-points): 11 s on 16 vCPUs (AMD EPYC)."]}}